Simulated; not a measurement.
{"formula": "Y2Si2O7", "space_group": "P2_1/c", "property": "point defect", "of": {"defect": "O vacancy", "site": ["O", "2a", 0, 0, 0]}, "method": {"name": "DD-RSH-CAM supercell at one k-point, with the atoms held where r²SCAN left them after a search in PBEsol, and corrected for its size", "program": "VASP 6.6.1, with our DFT code for the band gap and the permittivities, and pydefect 0.10.1 for the correction", "known_error": "Seven anion vacancies' levels were 0.2 eV from measured ones on average."}, "notes": ["In our tests on nine oxides of Zn, Cd or main-group metals, DD-RSH-CAM's gap was always wider than the measured one, by 0.7 eV on average. So this gap may be too wide, and levels may lie nearer one edge or both than is given.", "The remaining notes are on the crystal's structure and ground state.", "The gap in r²SCAN is typically 20 to 30% too narrow, by our tests."], "caution": "Some of these results are doubtful; see the notes after them.", "structure": {"cell": {"a": 4.701, "b": 10.852, "c": 5.595, "beta": 96.09}, "sites": [["Y", "4e", 0.388, 0.1507, 0.5927], ["Si", "4e", 0.1405, 0.6118, 0.3566], ["O", "2a", 0, 0, 0], ["O", "4e", 0.1178, 0.2019, 0.2512], ["O", "4e", 0.2946, 0.5513, 0.135], ["O", "4e", 0.3771, 0.6823, 0.5399]], "relaxed_in": "r²SCAN", "starting_structure": "a calculated one from the Materials Project"}, "values": {"host_band_gap_eV": 8.74, "stable_charges": [2, 0], "further_charges_may_be_stable": true, "transition_levels": [{"charges": "+2/0", "above_valence_band_eV": 5.41, "below_conduction_band_eV": 3.33}]}, "ground_state": {"method": "r²SCAN", "program": "our DFT code", "energy_above_hull_meV_per_atom": 0, "magnetic_order": "none"}, "notes_on_the_results": {"notes": ["Charges from +2 to 0 were calculated, in a supercell of 88 atoms whose images lie 10.4 Å apart. There, at one mean-value k-point, away from Γ, VASP relaxed ten defect structures with PBEsol, and then, with r²SCAN, the best at each charge that the defect held. A relaxation stops, often at its first step in the second functional, once it is predicted to gain under 4 meV more in the first or 8 meV in the second, and that gain is counted. One that runs out of steps may have up to 50 meV left. The size correction (after Kumagai and Oba) uses a static permittivity of 8.5 to 10.3 by axis. Of three sites it is on the one that is lowest at a charge of +2, by 0.42 and 1.50 eV in PBEsol. Its other charges were started only there, and on another site its levels may differ. Of the four sites that O has, only three were calculated.", "VASP then ran DD-RSH-CAM on three of the defect's structures and on the perfect cell, with the atoms held. Those are the states that were stable in r²SCAN or might become so, and the hybrid hasn't tested any other charge. The valence-band top is the perfect cell's highest level, moved by r²SCAN's step from its k-point to the true top, and the gap of 8.7 eV is DD-RSH-CAM's by our DFT code. DD-RSH-CAM's share of exact exchange falls from 100% at short range to 32% at long range, which is the inverse of the crystal's electronic permittivity, and is half way between at 0.3 Å.", "As the Fermi level rises through the gap, the defect's charge goes from +2 to 0. (+2/0) lies 5.41 eV above the valence-band top and 3.33 eV below the conduction-band bottom. It takes more than one electron at once (negative U), and there the charge +1 lies 1.66 eV higher. No negative state was found to be stable in the gap.", "Counting from the valence-band top, the study from r²SCAN's energies, in HSE06's gap of 6.7 eV, has (+2/0) at 3.80 eV. That puts (+2/0) 2.92 eV below HSE06's conduction-band bottom.", "At a charge of +2, its 2 nearest Si (at first 1.63 Å away) move about 0.9 Å outwards. At a charge of 0, its 2 nearest Si (at first 1.63 Å away) move about 0.3 Å inwards.", "At a charge of 0, DD-RSH-CAM leaves a force of 1.0 eV/Å, net of any in the perfect cell, on an atom, so that state might gain up to some tenths of an eV by relaxing.", "No run was made at a negative charge, since the search stops where PBEsol shows no level of the defect's own for more electrons, so such a state isn't ruled out.", "Another form of this crystal is 1 meV per atom lower, so this one may be unstable to a distortion that this supercell can't hold."]}, "run_times": {"this_property": ["Our DFT code, r²SCAN DFPT permittivity and Born charges with their ground state (22 atoms, 40 k-points, further k-points of its own for the field's response): 23 s on 4 vCPUs (AMD EPYC 9R45).", "Our DFT code, RPA@r²SCAN dielectric matrix at one q-point with its ground state (22 atoms, 3 k-points, 1,184 empty bands, 150 eV screening cutoff): 22 s on 16 vCPUs (AMD EPYC).", "Our DFT code, DD-RSH-CAM single point (22 atoms, 20 k-points): 45 s on 16 vCPUs (AMD EPYC).", "Our DFT code, DD-RSH-CAM's screened stand-in single point with band energies (22 atoms, 20 k-points, bands at 3 k-points): 97 s on 16 vCPUs (AMD EPYC).", "Our DFT code, r²SCAN single point (22 atoms, 40 k-points): 12 s on 4 vCPUs (Intel Xeon 6975P-C).", "Our DFT code, HSE06 single point with band energies (22 atoms, 20 k-points, bands at 3 k-points): 71 s on 16 vCPUs (AMD EPYC).", "Our DFT code, r²SCAN single point with band energies (22 atoms, 72 k-points, bands at 4 k-points): 15 s on 4 vCPUs (AMD EPYC).", "Our DFT code, r²SCAN DFPT Γ-point phonons, permittivity and Born charges with their ground state (22 atoms, 40 k-points, further k-points of its own for the field's response): 2.4 min on 4 vCPUs (Intel Xeon 6975P-C).", "pydefect, finite-size charge corrections, 10 runs: 2 to 3 s each on 4 vCPUs (AMD EPYC), summing to 25 s.", "Its runs, timed or not, include those on the perfect crystal, and the semilocal search for the defect's structures."]}}